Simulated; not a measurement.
{"formula": "CuHg2GaS4", "space_group": "I-4", "property": "point defect", "of": {"defect": "interstitial H"}, "method": {"name": "r²SCAN supercell at one k-point, searched from several starting structures in PBEsol, corrected for its size, and set against HSE06's band edges", "program": "VASP 6.6.1, with our DFT code for the band edges and the permittivity, and pydefect 0.10.1 for the correction", "known_error": "Hydrogen's levels were 0.07 eV from measured ones on average in eight semiconductors; formation energies were 0.5 eV off for Schottky and Frenkel pairs, nearly all in halides, and a like calculation of neutral oxygen vacancies was 0.8 eV off."}, "notes": ["H₂ is taken as no richer than at 1000 K and 1 bar, and all else is at 0 K. Steam and hydrogen's other gaseous compounds are counted only as solids at 0 K, so in a crystal that hydrogen reduces easily the true formation energy is higher.", "The remaining notes are on the crystal's structure and ground state.", "r²SCAN puts Cu's and Ag's filled d levels too high, so such a compound's gap is typically 0.6 to 1.1 eV too narrow, and can close."], "caution": "Some of these results are doubtful; see the notes after them.", "structure": {"cell": {"a": 5.661, "c": 10.972}, "sites": [["Cu", "2a", 0, 0, 0], ["Hg", "2b", 0, 0, 0.5], ["Hg", "2c", 0, 0.5, 0.25], ["Ga", "2d", 0, 0.5, 0.75], ["S", "8g", 0.2075, 0.2506, 0.8758]], "relaxed_in": "r²SCAN", "starting_structure": "a calculated one from the Alexandria database"}, "values": {"host_band_gap_eV": 0.98, "stable_charges": [1, 0], "transition_levels": [{"charges": "+1/0", "above_valence_band_eV": 0.97, "below_conduction_band_eV": 0.0, "kind": "shallow donor"}], "formation_energy_with_fermi_level_at_valence_band_top_eV": {"+1": 0.48, "0": 1.45}, "formation_energy_with_fermi_level_in_mid_gap_eV": 0.97, "growth_for_these_energies": {"favours_the_defect": "most", "chemical_potentials_from_elements_at_0_K_eV": {"H": -0.71}, "in_equilibrium_with": ["H₂ gas at 1000 K and 1 bar"]}}, "ground_state": {"method": "r²SCAN", "program": "our DFT code", "energy_above_hull_meV_per_atom": 17, "magnetic_order": "none"}, "notes_on_the_results": {"notes": ["Charges from +1 to −1 were calculated, in a supercell of 48 atoms whose images lie 10.5 Å apart. There, at one mean-value k-point, away from Γ, VASP relaxed eleven defect structures with PBEsol, and then, with r²SCAN, the best at each charge that the defect held. A relaxation stops, often at its first step in the second functional, once it is predicted to gain under 4 meV more in the first or 8 meV in the second, and that gain is counted. One that runs out of steps may have up to 50 meV left. The size correction (after Kumagai and Oba) uses a static permittivity of 16 to 21 by axis, from our DFT code's perturbation theory with r²SCAN. That functional gives this crystal a direct gap of only 0.18 eV, so the permittivity is a rough one, from a coarse k-mesh that avoids the points of high symmetry.", "Aligned by the mean electrostatic potential, HSE06's valence-band top lies 0.58 eV below r²SCAN's, and its conduction-band bottom 0.21 eV above r²SCAN's, whose gap is 0.19 eV with the supercell's settings. These values leave out spin–orbit coupling, which narrows the ground state's gap by 0.04 eV. Unless it is said below, a deep level stays put while those edges move, so its depth changes by that edge's shift.", "The level (+1/0) is shallow: no deeper state of its electron was found by a search that began in PBEsol, and a hydrogen-like model with a calculated band mass of 0.088 free-electron masses binds it by under 0.01 eV.", "At a charge of +1, it has 1 S at 1.38 Å.", "With the Fermi level at the valence-band top, the formation energy is 3.40 eV at a charge of −1. By these runs that charge is never stable, and in a larger cell the defect may not keep it.", "Only its likeliest places were calculated, so a lower one may have been missed. With so narrow a gap in r²SCAN the bands are far from parabolic, so the band mass is rough, and so is a shallow level's depth. Only the nearest neighbours are listed, so longer bonds may be left out."]}, "run_times": {"this_property": ["Our DFT code, r²SCAN single point (8 atoms, 4×4×4 k-mesh): 7 s on 4 vCPUs (AMD EPYC).", "Our DFT code, HSE06 single point, 2 runs (8 atoms, 5×5×5 k-mesh): 52 to 75 s each on 16 vCPUs (AMD EPYC).", "Our DFT code, HSE06 single point with band energies (8 atoms, 5×5×5 k-mesh, bands at 3 k-points): 89 s on 16 vCPUs (AMD EPYC).", "Our DFT code, r²SCAN single point with band energies (8 atoms, 5×5×5 k-mesh, bands at 4 k-points): 8 s on 4 vCPUs (AMD EPYC).", "Our DFT code, r²SCAN DFPT permittivity and Born charges with their ground state (8 atoms, 4×4×4 k-mesh): 1.9 min on 16 vCPUs (AMD EPYC).", "Our DFT code, r²SCAN DFPT Γ-point phonons with their ground state (8 atoms, 4×4×4 k-mesh): 7.2 min on 16 vCPUs (AMD EPYC).", "pydefect, finite-size charge corrections, 11 runs: 2 to 3 s each on 4 vCPUs (Intel Xeon), summing to 24 s.", "Its runs, timed or not, include those on the perfect crystal, and any on an element, but not those behind its hull of competing phases."]}}